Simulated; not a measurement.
{"formula": "Bi2Se3", "space_group": "Pnma", "property": "point defect", "of": {"defect": "Se on Bi's site", "site": ["Bi", "4c", 0.0147, 0.25, 0.171]}, "method": {"name": "HSE06 supercell at one k-point, with the atoms held where r²SCAN+rVV10 left them after a search in PBEsol, and corrected for its size", "program": "VASP 6.6.1, with our DFT code for the band gap and the permittivities, and pydefect 0.10.1 for the correction", "known_error": "This sort of defect wasn't checked systematically, but donors' levels deeper than 0.1 eV were 0.3 eV from measured ones on average, and anion vacancies' 0.5 eV."}, "notes": ["Charges from +1 to −1 were calculated, in a supercell of 60 atoms whose images lie 11.5 Å apart. There, at one mean-value k-point, away from Γ, VASP relaxed eleven defect structures with PBEsol, and then, with r²SCAN+rVV10, the best at each charge that the defect held. A relaxation stops, often at its first step in the second functional, once it is predicted to gain under 4 meV more in the first or 8 meV in the second, and that gain is counted. One that runs out of steps may have up to 50 meV left. The size correction (after Kumagai and Oba) uses a static permittivity of 19 to 109 by axis. Of two sites it is on the one that is lowest at a charge of +1, by 0.05 eV in PBEsol. Its other charges were started only there, and on another site its levels may differ.", "The remaining notes are on the crystal's structure and ground state.", "A real form can lie above another if it is made at high pressure or temperature. DFT can also misrank two forms, as r²SCAN puts rutile above anatase, and hcp Co above bcc.", "Without spin–orbit coupling, the gap in r²SCAN+rVV10 of a compound of Pb, Bi or Po can be far wider than the real one, as it is in PbTe and Bi₂Te₃.", "With spin–orbit coupling a gap in r²SCAN+rVV10 is usually too narrow, so it needn't be nearer the real one than the gap without."], "caution": "Some of these results are doubtful; see the notes after them.", "values": {"host_band_gap_eV": 1.53, "stable_charges": [1, -1], "transition_levels": [{"charges": "+1/-1", "above_valence_band_eV": 0.74, "below_conduction_band_eV": 0.79}]}, "structure": {"cell": {"a": 11.963, "b": 4.121, "c": 11.541}, "sites": [["Bi", "4c", 0.0147, 0.25, 0.171], ["Bi", "4c", 0.3449, 0.25, 0.9614], ["Se", "4c", 0.0534, 0.25, 0.633], ["Se", "4c", 0.2161, 0.25, 0.3027], ["Se", "4c", 0.3745, 0.25, 0.5531]], "relaxed_in": "r²SCAN+rVV10", "starting_structure": "a measured one from the Crystallography Open Database"}, "ground_state": {"method": "r²SCAN+rVV10", "program": "our DFT code", "energy_above_hull_meV_per_atom": 11, "magnetic_order": "none"}, "notes_on_the_results": {"notes": ["VASP then ran HSE06 on three of the defect's structures and on the perfect cell, with the atoms held. Those are the states that were stable in r²SCAN or might become so, and the hybrid hasn't tested any other charge. The valence-band top is the perfect cell's highest level, moved by r²SCAN's step from its k-point to the true top, and the gap of 1.5 eV is HSE06's by our DFT code. These values leave out spin–orbit coupling, which narrows the ground state's gap by 0.48 eV.", "As the Fermi level rises through the gap, the defect's charge goes from +1 to −1. (+1/−1) lies 0.74 eV above the valence-band top and 0.79 eV below the conduction-band bottom. It takes more than one electron at once (negative U), and there the charge 0 lies 0.26 eV higher.", "Counting from the valence-band top, the study from r²SCAN+rVV10's energies, in the same gap, has (+1/−1) at 0.65 eV.", "At a charge of +1, it has 5 Se at 2.42 to 3.32 Å, where Bi had 6 Se at 2.80 to 3.17 Å (of which 1 Se is now 3.33 Å away), and lies 0.5 Å off the site. At a charge of −1, it has 3 Se at 2.42 to 3.12 Å, where Bi had 6 Se at 2.80 to 3.17 Å (of which 3 Se are now 3.80 to 4.01 Å away), and lies 1.2 Å off the site.", "Places off the site weren't searched at a charge of +1, and so small an ion may lie lower at one. Only the nearest neighbours are listed, so longer bonds may be left out.", "The remaining notes are on the crystal's structure and ground state.", "The crystal lies 11 meV per atom above another structure of this formula, a measured one (COD 9011965) in space group R-3m.", "The ground state's band edges weren't searched for again with spin–orbit coupling, so its gap with that may be too wide."]}, "run_times": {"this_property": ["Our DFT code, r²SCAN single point (20 atoms, 20 k-points): 21 s on 4 vCPUs (AMD EPYC).", "Our DFT code, r²SCAN single point (20 atoms, 84 k-points): 16 s on 16 vCPUs (AMD EPYC).", "Our DFT code, r²SCAN single point with band energies, 4 runs (20 atoms, 20 k-points): from 13 s (bands at 22 k-points) to 20 s (bands at 55 k-points) on 16 vCPUs (AMD EPYC), summing to 68 s.", "Our DFT code, r²SCAN single point with band energies (20 atoms, 32 k-points, bands at 4 k-points): 22 s on 4 vCPUs (AMD EPYC).", "Our DFT code, HSE06 single point with band energies (20 atoms, 32 k-points, bands at 5 k-points): 4.8 min on 32 vCPUs (AMD EPYC).", "Our DFT code, r²SCAN DFPT Γ-point phonons, permittivity and Born charges with their ground state (20 atoms, 40 k-points, further k-points of its own for the field's response): 4.8 min on 16 vCPUs (AMD EPYC).", "pydefect, finite-size charge corrections, 12 runs: 2 to 3 s each on 4 vCPUs, summing to 25 s.", "Its runs, timed or not, include those on the perfect crystal, and the semilocal search for the defect's structures."]}}